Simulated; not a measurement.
{"formula": "Si3N4", "space_group": "P31c", "property": "core-level binding energy in X-ray photoemission", "of": {"line": "N 1s"}, "method": {"name": "HSE06 without the valence electrons' spin–orbit coupling, with a core electron taken out of one atom in a supercell of 84 atoms, and the valence electrons relaxed (ΔSCF)", "program": "dft", "known_error": "In our tests without moments, this calculation in HSE06 missed 25 measured lines of B to Ti by 0.45 eV on average, mostly on the low side."}, "notes": ["The hole leaves the supercell charged. The DFT code adds 0.53 eV for its periodic images, with the electrons' permittivity of 4.0 that it gives in r²SCAN.", "Counted from the valence band's top, an energy tells as much of that top as of the atom's charge, and a spectrum that is counted from the Fermi level would lie higher.", "The sites of N are numbered as the structure lists them, and a value without a site is the mean over its atoms.", "The energies are the calculation's own, with no measured line to set their scale. In the supercell, the DFT code's search for a lower state of the electrons was off. Satellites, vibrations and surfaces are left out.", "The remaining notes are on the crystal's structure and ground state.", "The gap in r²SCAN is typically 20 to 30% too narrow, by our tests."], "structure": {"cell": {"a": 7.752, "c": 5.62}, "sites": [["Si", "6c", 0.082, 0.5125, 0], ["Si", "6c", 0.0863, 0.8329, 0.2921], ["N", "2a", 0, 0, 0.2927], ["N", "2b", "1/3", "2/3", 0.9444], ["N", "6c", 0.0034, 0.6852, 0.0386], ["N", "6c", 0.0455, 0.3902, 0.2727]], "relaxed_in": "r²SCAN", "starting_structure": "a calculated one from the Materials Project"}, "values": {"binding_energy_from_the_valence_band_top_eV": 395.15, "binding_energy_from_the_valence_band_top_by_site_eV": {"N1": 395.16, "N2": 394.78, "N3": 395.18, "N4": 395.23}, "counted_from": "the valence band's top"}, "ground_state": {"method": "r²SCAN", "program": "dft", "energy_above_hull_meV_per_atom": 0, "magnetic_order": "none"}, "notes_on_the_results": {"notes": ["The same calculation in plain r²SCAN gives a mean of 396.25 eV. Part of that difference is the core's own, and alike in all of the element's crystals."]}, "run_times": {"this_property": ["HSE06 single point (28 atoms, 12 k-points): 17 s on 16 vCPUs (AMD EPYC).", "r²SCAN DFPT permittivity and Born charges with their ground state (28 atoms, 36 k-points, 36-point k-mesh for the density and further k-points of its own for the field's response): 14 s on 16 vCPUs (AMD EPYC).", "pydefect, image-charge correction: 2 s on 4 vCPUs (AMD EPYC).", "HSE06 ΔSCF core-level binding energy from a ground state and a spin-polarised core-hole run, 4 runs (84 atoms, 4 k-points): 5.6 to 19 min each on 16 vCPUs (AMD EPYC), summing to 48 min.", "r²SCAN single point (28 atoms, 12 k-points): 8 s on 4 vCPUs (AMD EPYC).", "r²SCAN ΔSCF core-level binding energy from a ground state and a spin-polarised core-hole run, 4 runs (84 atoms, 4 k-points): 22 to 38 s each on 16 vCPUs (AMD EPYC), summing to 2.0 min.", "Together these used 13 vCPU-hours."]}}